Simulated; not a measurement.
{"material": "amorphous Zr₄₆Hf₃₁Ta₂₃ oxide", "nominal_atomic_percent": {"Hf": 9.95, "O": 67.9, "Ta": 7.38, "Zr": 14.77}, "how_its_cells_were_made": "The learned potential PET-MAD-S 1.6 cooled 6 melts of about 102 atoms (starting temperature 4000 to 4500 K) at 89 to 98 K/ps, with its pressure corrected to DFT's, to 45% of their starting temperature, and then to 300 K in a few ps. VASP, in r²SCAN+rVV10 without spin, then relaxed each glass's atoms and volume at 0 K. Springs kept the hot anions from pairing. So fast a quench leaves more disorder than a real glass has, and the composition may really crystallise or unmix.", "cell": "Number 1 of 6. One cell's values scatter about the glass's.", "atoms_in_the_cell": {"Hf": 10, "O": 70, "Ta": 8, "Zr": 15}, "structure": {"method": "A learned potential's quench, last relaxed in r²SCAN+rVV10 by our DFT code.", "cubic_cell_side_angstrom": 10.934, "positions_angstrom": {"Hf": [[0.72, 0.45, 6.58], [1.32, 3.08, 4.61], [8.25, 9.54, 10.56], [10.35, 4.18, 2.14], [6.69, 5.12, 7.91], [8.09, 2.26, 8.73], [0.93, 6.24, 5.04], [9.13, 1.97, 4.76], [8.02, 1.4, 1.27], [5.96, 2.48, 5.92]], "O": [[7.8, 6.75, 7.26], [4.15, 3.16, 6.47], [1.45, 0.7, 1.27], [6.99, 9.26, 7.7], [9.49, 0.35, 0.21], [6.25, 3.06, 8.08], [10.43, 5.48, 6.37], [6.92, 10.09, 5.5], [9.69, 0.13, 5.42], [9.55, 8.42, 9.28], [6.16, 2.5, 1.83], [2.8, 7.08, 5.4], [10.55, 2.54, 3.52], [10.1, 0.05, 7.85], [1.3, 8.43, 10.84], [9.23, 8.3, 0.96], [6.22, 4.77, 5.97], [8.54, 4.17, 7.97], [5.53, 1.12, 4.23], [5.1, 3.64, 4.18], [4.66, 1.48, 9.98], [8.65, 4.87, 2.96], [2.02, 1.55, 9.9], [2.01, 1.74, 7.27], [10.45, 5.94, 9.11], [7.74, 6.6, 4.6], [6.8, 8.24, 10.49], [0.53, 7.72, 6.53], [5.5, 7.9, 6.18], [4.25, 7.69, 1.22], [10.49, 7.31, 3.89], [5.0, 6.18, 4.04], [7.87, 1.49, 6.67], [7.14, 10.48, 1.28], [3.77, 2.69, 1.04], [0.59, 4.78, 3.65], [1.59, 10.0, 7.81], [8.18, 0.97, 3.25], [10.88, 10.2, 2.92], [1.64, 4.43, 8.29], [3.7, 10.09, 0.01], [9.52, 2.72, 1.07], [2.58, 8.87, 3.15], [4.04, 9.18, 8.37], [2.24, 5.85, 10.72], [6.93, 6.44, 2.04], [2.83, 3.16, 3.23], [2.33, 7.31, 8.34], [10.7, 2.62, 6.17], [10.28, 6.03, 1.31], [4.47, 5.63, 7.58], [8.23, 8.88, 3.72], [4.77, 4.9, 1.05], [6.52, 5.08, 9.98], [5.41, 8.83, 3.43], [1.0, 3.55, 0.92], [1.16, 9.72, 5.3], [1.69, 1.12, 4.68], [3.75, 0.55, 2.37], [10.14, 2.53, 9.2], [9.08, 8.78, 6.35], [7.57, 3.18, 4.73], [7.88, 0.19, 8.99], [3.68, 9.65, 5.85], [4.43, 6.78, 9.79], [3.92, 3.86, 9.45], [5.08, 0.79, 7.16], [7.32, 2.41, 10.53], [2.68, 6.09, 2.77], [2.1, 4.62, 5.65]], "Ta": [[3.92, 7.6, 3.07], [8.42, 10.57, 7.15], [3.01, 5.55, 8.96], [5.15, 9.8, 7.05], [2.3, 8.64, 6.81], [4.58, 2.24, 2.93], [7.27, 8.04, 5.75], [3.2, 0.9, 0.31]], "Zr": [[6.79, 4.97, 3.85], [8.81, 7.02, 2.57], [6.69, 10.3, 3.37], [10.68, 7.29, 10.7], [3.65, 2.15, 8.21], [10.67, 4.02, 7.81], [4.09, 5.21, 5.64], [9.81, 7.14, 7.62], [10.24, 9.25, 4.46], [5.47, 3.33, 10.75], [2.74, 4.64, 1.42], [1.83, 10.7, 3.18], [5.9, 6.64, 0.28], [3.18, 8.32, 10.27], [0.12, 1.75, 0.01]]}}, "density": {"method": "The volume that VASP's r²SCAN+rVV10 gave after the learned potential's quench.", "known_error": "It was 4% from the measured density (root mean square) in 45 oxide glasses and dense films.", "g_per_cm3": 7.27}, "thermal_conductivity": {"method": "Calculated by the harmonic theory of Allen and Feldman, in r²SCAN+rVV10 without spin, by our plane-wave PAW DFT code. That relaxed the cell's atoms again at its volume, to 0.003 eV/Å, and found its force constants by perturbation theory, at 500 eV and Γ. They were interpolated to 4×4×4 wavevectors, with the long-ranged forces of the Born charges. A mode's diffusivity sums its couplings to the others by the heat flux, and we gave that sum's delta function a Gaussian's standard deviation of 1.1 meV, which is four spacings of the lower half of the modes. The modes have Bose–Einstein statistics, and the structure is frozen at every temperature. Anharmonicity, the long free paths of sound waves, any electrons' heat and a film's interfaces are left out.", "known_error": "It usually reads low, and it failed its check on films. For about 55 bulk oxide glasses at room temperature, it gave a median 0.8 of the measured value, and 0.65 to 1.1 for eight in ten. About a quarter of those were measured as diffusivities, which we multiplied by our own heat capacities. For 19 oxide and nitride films the median was 0.8 too, but that range was 0.5 to 1.6, and it predicted the changes between one laboratory's films no better than assuming none. In–Zn and In–Ga–Zn oxides read 0.45 to 0.75, and no oxide of Hf or Zr could be checked. Other temperatures are nearly unchecked, and the cold values can be much lower still, as Si₃N₄'s was at 100 K.", "at_300_k_w_per_m_k": 0.864, "along_x_y_and_z_at_300_k_w_per_m_k": [0.891, 0.919, 0.783], "by_temperature_w_per_m_k": {"100 K": 0.418, "150 K": 0.585, "200 K": 0.709, "250 K": 0.799, "300 K": 0.864, "400 K": 0.947, "500 K": 0.993, "600 K": 1.02}}, "dielectric_response": {"method": "Perturbation theory in r²SCAN+rVV10 by our DFT code, on a shifted 2×2×2 mesh, with the ions' part from the harmonic modes at Γ. One soft mode can dominate that part in a cell.", "known_error": "These weren't themselves checked against measurements. In 356 oxide cells both constants were a median 2% above those of a method in VASP, whose static constant erred by about 25% against measured oxides. That one was 1.6 to 1.8 times too high for five of nine films with much La or Zr, and only 0.4 to 0.6 of the four highest measured constants, those of Nb₂O₅, SrTa₂O₆, LaLuO₃ and a bismuth borate.", "electronic_dielectric_constant": 4.52, "static_dielectric_constant": 21.7, "mean_born_charges_e": {"Hf": 5.19, "O": -2.55, "Ta": 5.95, "Zr": 5.28}}, "run_times": ["r²SCAN+rVV10 relaxation, perturbation theory with a field and Allen–Feldman sums in our DFT code (103 atoms): 743 s on 16 vCPUs (AMD EPYC)."]}